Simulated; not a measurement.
{"material": "amorphous C₅₃Si₃₁O₁₀H₆ at 2.655 g/cm³", "nominal_atomic_percent": {"C": 53.0, "H": 6.0, "O": 10.0, "Si": 31.0}, "how_its_cells_were_made": "Learned potentials (NEPs) cooled 6 melts of about 103 atoms (starting temperature 3800 to 4000 K) at 8.8 to 550 K/ps, at the stated density. Of several coolings of each, the amorphous one of lowest energy was annealed by the learned potential PET-MAD. The amorphous ones were 4 from NEP89 and 2 from the NEP fitted to PBEsol. VASP, in r²SCAN+rVV10 without spin, then relaxed each glass's atoms at 0 K. Springs hindered gas molecules from forming while it was hot, and O from bonding to C or H. The density is an input. So fast a quench leaves far more dangling bonds than a real film has, and the composition may really crystallise or unmix.", "cell": "Number 1 of 6. One cell's values scatter about the glass's.", "atoms_in_the_cell": {"C": 54, "H": 6, "O": 10, "Si": 32}, "structure": {"method": "A learned potential's quench, last relaxed in r²SCAN+rVV10 by our DFT code.", "cubic_cell_side_angstrom": 10.233, "positions_angstrom": {"C": [[2.34, 4.43, 7.17], [7.2, 7.4, 2.46], [0.64, 7.11, 7.2], [4.4, 2.18, 5.99], [5.05, 2.98, 2.19], [0.59, 6.05, 8.13], [7.88, 10.09, 4.49], [9.49, 1.4, 7.7], [0.46, 8.46, 7.71], [3.02, 3.22, 7.75], [1.62, 5.06, 8.16], [7.82, 2.63, 9.02], [7.1, 8.89, 1.95], [8.54, 1.16, 6.7], [3.35, 5.92, 2.13], [9.88, 8.24, 3.23], [8.17, 5.02, 0.68], [2.36, 3.41, 4.96], [2.83, 0.8, 9.02], [1.63, 5.86, 5.11], [2.65, 2.02, 10.0], [0.46, 3.96, 9.77], [8.87, 0.29, 5.58], [5.48, 2.9, 8.17], [6.8, 2.4, 8.05], [9.15, 2.23, 8.82], [7.18, 1.72, 6.8], [0.6, 0.72, 7.72], [0.76, 4.62, 2.55], [8.02, 1.97, 1.8], [2.17, 9.34, 4.14], [1.11, 1.63, 10.06], [4.89, 8.21, 3.64], [2.14, 4.56, 5.73], [5.52, 5.07, 5.45], [1.87, 4.39, 9.55], [1.9, 1.82, 2.63], [4.12, 0.23, 2.2], [2.96, 3.35, 9.29], [5.28, 5.39, 4.23], [3.43, 9.25, 1.36], [0.38, 9.67, 7.03], [6.18, 5.01, 6.57], [0.82, 7.58, 2.4], [3.03, 2.06, 5.36], [5.47, 7.16, 0.44], [1.04, 6.94, 5.78], [1.28, 0.46, 9.11], [0.1, 2.65, 9.65], [5.67, 3.14, 0.79], [9.96, 9.72, 5.76], [6.52, 0.6, 4.13], [9.05, 1.07, 1.97], [4.41, 2.79, 7.25]], "H": [[9.4, 9.62, 9.92], [7.08, 2.53, 6.02], [4.4, 9.86, 5.63], [5.74, 5.19, 7.55], [7.53, 9.13, 4.9], [8.11, 9.07, 6.99]], "O": [[3.65, 7.59, 6.17], [7.61, 8.34, 9.34], [7.64, 6.78, 4.9], [5.89, 8.1, 7.29], [7.27, 3.15, 4.22], [8.12, 6.59, 7.48], [8.9, 4.63, 5.62], [10.01, 2.64, 4.31], [3.55, 8.61, 8.57], [5.5, 9.88, 9.84]], "Si": [[2.79, 0.82, 3.87], [9.69, 5.54, 9.77], [9.23, 4.92, 2.35], [7.8, 5.65, 6.21], [4.37, 7.57, 7.63], [2.55, 5.83, 0.38], [6.64, 5.99, 1.32], [6.15, 6.98, 3.91], [3.53, 1.91, 1.62], [8.8, 3.73, 4.21], [7.45, 8.07, 7.76], [0.62, 8.53, 4.77], [1.72, 6.0, 3.14], [1.77, 9.16, 2.21], [0.47, 9.02, 9.5], [4.88, 4.81, 2.55], [3.86, 9.69, 9.75], [6.61, 2.16, 3.07], [4.5, 6.13, 9.41], [6.47, 8.68, 0.22], [3.69, 8.64, 4.91], [8.62, 9.67, 2.79], [5.65, 9.73, 2.92], [1.17, 3.2, 3.54], [2.34, 1.5, 7.21], [8.68, 6.88, 3.34], [5.77, 1.07, 5.71], [0.65, 0.96, 1.55], [4.8, 3.8, 9.6], [0.7, 7.16, 0.59], [7.48, 3.24, 0.5], [4.24, 7.57, 1.86]]}}, "density": {"method": "It's an input.", "g_per_cm3": 2.65}, "pressure": {"method": "The static pressure at that density, in r²SCAN+rVV10 by our DFT code.", "known_error": "It was within 1.5 GPa of VASP's in 19 films. It depends on the quench, and isn't a prediction of a deposited film's stress.", "gpa": 1.9}, "thermal_conductivity": {"method": "Calculated by the harmonic theory of Allen and Feldman, in r²SCAN+rVV10 without spin, by our plane-wave PAW DFT code. That relaxed the cell's atoms again at its volume, to 0.003 eV/Å, and found its force constants by perturbation theory, at 500 eV and the k-point (¼, ¼, ¼). They were interpolated to 4×4×4 wavevectors, with the long-ranged forces of the Born charges. A mode's diffusivity sums its couplings to the others by the heat flux, and we gave that sum's delta function a Gaussian's standard deviation of 2 meV, which is four spacings of the lower half of the modes. The modes have Bose–Einstein statistics, and the structure is frozen at every temperature. Anharmonicity, the long free paths of sound waves, any electrons' heat and a film's interfaces are left out.", "known_error": "It failed its check, and can read far too low. For 17 films of silicon nitride, silicon and carbon at room temperature, it gave a median 0.7 of the measured value, and 0.4 to 1.0 for eight in ten. It told them apart no better than one constant does. Hydrogenated silicon came out at a third of the measured value, and a bulk diamond-like carbon at under a tenth. Three carbon films read 0.8 to 1.5 at room temperature, and 0.4 to 0.9 at 100 K.", "cautions": ["Some of these results are doubtful; see the notes after them."], "at_300_k_w_per_m_k": 1.07, "along_x_y_and_z_at_300_k_w_per_m_k": [1.11, 1.07, 1.02], "by_temperature_w_per_m_k": {"100 K": 0.406, "150 K": 0.652, "200 K": 0.837, "250 K": 0.971, "300 K": 1.07, "400 K": 1.2, "500 K": 1.27, "600 K": 1.32}, "notes_on_the_results": {"cautions": ["In this cell, halving or doubling the Gaussian changes the value at 100 K by 15%."]}}, "dielectric_response": {"method": "Perturbation theory in r²SCAN+rVV10 by our DFT code, on a shifted 2×2×2 mesh, with the ions' part from the harmonic modes at Γ. One soft mode can dominate that part in a cell.", "known_error": "These weren't checked against measurements, and defect levels in a quenched cell's gap can inflate them. In 16 cells the electronic constant was a median 7% above that of a method in VASP, and the static one 11%.", "electronic_dielectric_constant": 10.2, "static_dielectric_constant": 13.6, "mean_born_charges_e": {"C": -1.03, "H": -0.18, "O": -2.08, "Si": 2.42}}, "run_times": ["r²SCAN+rVV10 relaxation, perturbation theory with a field and Allen–Feldman sums in our DFT code (102 atoms): 558 s on 16 vCPUs (AMD EPYC)."]}